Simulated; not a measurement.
{"material": "amorphous SiO₂/largely crystalline HfO₂ with an oxide layer of 75% Be and 25% Tb", "family": "dipole layers between amorphous silica and largely crystalline hafnia", "design": {"dopant": "Be", "codopant": "Tb", "share": 25}, "added_cations_1e14_per_cm2": {"Be": 5.44, "Tb": 1.81}, "method": "Learned potentials made this structure. NEP89 quenched the two films, and PET-MAD relaxed them, and then, with every mass set to 25 u, melted the middle of the stack at 5000 K, held it at 3200 K for 4.5 ps, cooled it to 1400 K in 9 ps and then to 100 K, and relaxed it. r²SCAN in our DFT code at 500 eV (PAW, Γ point, dipole correction) then relaxed it for up to 12 steps, towards 0.12 eV/Å. Atoms tagged 0 stayed where the potentials put them, and those tagged 2 moved as one body. The undoped stacks' and crystalline oxides' values were calculated beforehand in our DFT code, with the same PAW files. A threshold shift is the vacuum step of a blank, which is the same stack with a layer of HfO₂, less this stack's. The learned potential is poor for open 4f shells, so it melted Y in place of Tb, and only the DFT relaxation tells the two apart. There Tb is trivalent, with its 4f electrons held in the core, so their levels are left out of the gap.", "check_against_measurements": "This method missed its check: for six elements, differences between mean shifts were 0.32 V off, where 0.25 was allowed and predicting no change gives 0.44. That supports a large change's direction, and not its size. The other quantities are unchecked. No measured shift was compared for Be. No measured shift was compared for Tb.", "limits": "There is no silicon channel, gate metal or fixed charge, and the layer was put at the interface by hand. The potentials have no explicit long-range electrostatics. PET-MAD's energies favour large dipoles more than r²SCAN's do, so it probably exaggerates differences between layers. The slab's free faces can set its gap. The melt's height is fixed by an assumed volume for each oxide, which the added thickness mostly repeats.", "note": "This is one small glass. Its step scatters from glass to glass by 0.6 to 1.2 V, depending on the layer, so only the mean of many is a prediction. A state's shares are as our DFT code divides it among the atoms, and another division would give other shares.", "caution": "Some of these results are doubtful; see the notes after them.", "zero_of_the_shifts": "The blank only adds HfO₂ to HfO₂, which should shift nothing, yet its vacuum step lies 0.26 ± 0.05 V from that of the stack with no layer, for an unknown cause. So the zero of these shifts is unsure by about that much, and those from the blank were mostly more negative than the measured ones. This layer's mean shift is negative from the blank and positive from the stack with no layer, so the calculation doesn't show which way it moves a threshold.", "threshold_shift_of_all_cells_V": {"mean": -0.131, "standard_error": 0.073, "cells": 128, "mean_from_the_stack_with_no_layer": 0.133}, "r2SCAN": {"vacuum_step_hafnia_less_silica_eV": -0.953, "slab_gap_eV": 4.15, "highest_filled_state_shares": {"Si": 0.0, "O": 0.95, "Hf": 0.05, "Tb": 0.0, "Be": 0.0}, "lowest_empty_state_shares": {"Si": 0.0, "O": 0.39, "Hf": 0.61, "Tb": 0.0, "Be": 0.0}, "threshold_shift_V": -0.9, "largest_force_left_eV_per_angstrom": 0.113, "dopants": {"Be": {"effective_coordination_number": 3.2, "oxygen_bond_angstrom": 1.571, "share_of_its_oxygens_on_Si": 0.47, "share_of_its_oxygens_on_Hf": 0.68}, "Tb": {"effective_coordination_number": 5.8, "oxygen_bond_angstrom": 2.326, "share_of_its_oxygens_on_Si": 0.27, "share_of_its_oxygens_on_Hf": 0.82}}, "Si_O_Si_bridges": 41, "oxygens_on_one_Si": 14, "O_O_bonds": 0}, "structure_from_the_learned_potentials": {"cell_angstrom": [10.5, 10.5, 28.0], "elements": "Si Si Si O O O O O Si O O O O O O O O O Si O Si O O O Si O O O O O Si O Si O O Si Si O Si Si Si O O O Si O O O Si O O Si O Si Si O O O O O O O O Si O O O Si Si O Si Si Hf O O Hf Hf O Hf O O O O O O Hf O Hf O Hf Hf O O Hf Hf O O O O Hf O O Hf O O O O Hf Hf Hf O Hf O O O O O Hf O O O O O Hf O Hf Hf O Hf O O O Hf O Hf O O O O O Hf O O O O O Tb O Tb Be Be Be Be O O Be O O Be O O", "tags": "10100011001001011011010010101011010110001111011001101101000110010101100012212221222112122222121212221112112111221111212111212122111122222121112111111111111111111", "positions_angstrom": [[6.214, 9.409, 10.572], [5.356, 6.507, 5.886], [5.426, 1.728, 9.244], [4.18, 5.397, 5.725], [1.628, 4.806, 5.654], [1.114, 8.47, 7.82], [4.609, 2.644, 10.289], [3.705, 3.794, 12.679], [8.049, 5.33, 6.098], [6.78, 2.412, 8.551], [4.267, 9.265, 14.318], [6.089, 2.103, 6.034], [2.906, 4.525, 7.949], [6.453, 0.783, 15.442], [0.042, 10.028, 6.022], [0.357, 4.794, 12.042], [7.811, 9.49, 10.609], [6.75, 5.894, 5.293], [2.898, 5.584, 9.189], [5.532, 9.216, 12.03], [1.043, 8.726, 6.228], [5.618, 8.165, 9.694], [2.514, 9.02, 5.669], [9.442, 9.755, 8.354], [0.404, 1.735, 9.551], [4.476, 9.098, 7.572], [2.964, 9.865, 11.926], [7.927, 3.803, 6.606], [0.509, 0.223, 12.442], [8.487, 1.21, 6.803], [0.318, 4.712, 10.437], [0.719, 3.265, 9.889], [0.017, 8.71, 8.978], [9.74, 6.727, 13.56], [3.513, 2.834, 6.012], [4.087, 3.961, 14.257], [5.951, 1.595, 14.124], [0.571, 7.324, 5.568], [4.574, 1.642, 6.386], [4.758, 7.742, 8.406], [0.33, 5.544, 13.477], [4.821, 0.957, 13.155], [5.764, 0.353, 9.986], [7.926, 3.292, 15.598], [0.358, 5.767, 6.007], [1.686, 0.971, 10.214], [0.74, 9.122, 10.371], [5.62, 6.753, 7.469], [9.351, 6.058, 8.532], [1.455, 5.743, 9.906], [9.341, 5.021, 9.781], [4.083, 9.208, 5.992], [3.926, 5.135, 10.356], [0.201, 10.381, 14.008], [9.804, 0.37, 7.226], [9.595, 7.454, 9.281], [4.896, 7.964, 5.267], [0.142, 5.61, 7.627], [4.504, 1.344, 7.99], [9.495, 1.246, 10.168], [1.078, 0.756, 16.947], [0.369, 1.413, 7.93], [4.37, 0.25, 5.568], [4.572, 3.952, 11.264], [9.456, 5.36, 5.271], [1.589, 9.87, 14.606], [3.315, 7.041, 8.573], [1.528, 10.263, 11.271], [4.33, 9.926, 12.842], [8.207, 6.273, 7.418], [3.06, 4.377, 6.326], [7.349, 2.369, 7.015], [4.472, 7.57, 18.246], [9.893, 5.18, 22.677], [6.397, 7.987, 22.732], [8.495, 10.142, 18.583], [1.147, 9.138, 22.301], [9.895, 10.43, 22.678], [8.144, 3.887, 22.306], [6.061, 4.247, 11.709], [1.145, 7.668, 20.911], [1.144, 5.144, 20.719], [2.894, 5.18, 22.672], [1.197, 5.39, 16.949], [10.312, 4.405, 14.58], [2.895, 1.304, 21.202], [9.996, 0.87, 19.183], [8.147, 9.137, 22.305], [6.392, 2.737, 22.733], [6.394, 1.301, 21.208], [1.144, 3.888, 22.3], [8.143, 2.416, 20.919], [6.943, 4.146, 18.127], [2.896, 6.554, 21.202], [7.933, 6.233, 18.024], [4.653, 10.393, 20.72], [6.712, 0.882, 18.825], [2.896, 7.99, 22.728], [4.65, 5.144, 20.721], [4.645, 3.888, 22.303], [4.379, 5.57, 17.278], [5.097, 2.431, 17.732], [2.288, 2.55, 16.988], [8.146, 7.667, 20.916], [7.526, 7.755, 14.155], [6.639, 6.524, 16.309], [8.144, 5.141, 20.722], [1.252, 10.358, 18.691], [2.954, 9.423, 15.884], [2.614, 6.071, 15.722], [4.648, 7.668, 20.914], [9.893, 1.302, 21.205], [3.596, 0.776, 16.521], [2.863, 3.703, 15.342], [0.003, 8.854, 18.442], [6.097, 6.578, 19.064], [8.144, 10.392, 20.723], [9.012, 2.799, 14.12], [6.394, 5.178, 22.68], [9.113, 5.509, 16.594], [3.033, 9.262, 18.17], [10.236, 1.295, 14.732], [1.143, 10.393, 20.718], [7.082, 2.338, 17.188], [9.898, 7.989, 22.728], [4.591, 0.452, 18.314], [4.649, 9.138, 22.303], [1.143, 2.417, 20.911], [0.938, 7.024, 18.222], [2.954, 3.688, 18.431], [5.492, 9.256, 17.7], [9.727, 6.398, 19.042], [6.396, 6.551, 21.206], [4.646, 2.418, 20.913], [9.894, 6.553, 21.204], [6.396, 10.428, 22.681], [2.896, 10.43, 22.671], [1.778, 6.053, 13.957], [2.893, 2.74, 22.726], [7.237, 2.041, 13.162], [4.817, 4.256, 18.696], [2.848, 1.193, 19.094], [9.895, 2.739, 22.73], [8.018, 8.405, 17.615], [0.271, 3.014, 16.76], [1.689, 7.774, 16.419], [7.984, 5.701, 14.68], [2.787, 6.767, 19.075], [6.694, 8.87, 15.748], [10.227, 1.511, 16.504], [10.422, 4.545, 16.387], [7.129, 3.512, 12.39], [8.711, 10.5, 10.026], [8.309, 4.256, 12.96], [9.456, 9.415, 14.155], [5.183, 6.165, 15.997], [8.699, 0.991, 17.052], [4.178, 7.595, 16.17], [8.964, 8.073, 13.745], [5.326, 3.004, 14.664], [4.53, 5.486, 14.689]]}, "structure_after_r2SCAN": {"cell_angstrom": [10.5, 10.5, 28.0], "elements": "Si Si Si O O O O O Si O O O O O O O O O Si O Si O O O Si O O O O O Si O Si O O Si Si O Si Si Si O O O Si O O O Si O O Si O Si Si O O O O O O O O Si O O O Si Si O Si Si Hf O O Hf Hf O Hf O O O O O O Hf O Hf O Hf Hf O O Hf Hf O O O O Hf O O Hf O O O O Hf Hf Hf O Hf O O O O O Hf O O O O O Hf O Hf Hf O Hf O O O Hf O Hf O O O O O Hf O O O O O Tb O Tb Be Be Be Be O O Be O O Be O O", "tags": "10100011001001011011010010101011010110001111011001101101000110010101100012212221222112122222121212221112112111221111212111212122111122222121112111111111111111111", "positions_angstrom": [[6.236, 9.399, 10.56], [5.356, 6.507, 5.886], [5.438, 1.712, 9.236], [4.18, 5.397, 5.725], [1.628, 4.806, 5.654], [1.114, 8.47, 7.82], [4.675, 2.655, 10.282], [3.472, 3.633, 12.55], [8.049, 5.33, 6.098], [6.78, 2.412, 8.551], [4.166, 9.121, 14.219], [6.089, 2.103, 6.034], [2.906, 4.525, 7.949], [6.217, 0.656, 15.299], [0.042, 10.028, 6.022], [0.33, 4.601, 11.952], [7.828, 9.491, 10.584], [6.75, 5.894, 5.293], [2.883, 5.588, 9.182], [5.564, 9.19, 12.022], [1.043, 8.726, 6.228], [5.626, 8.159, 9.688], [2.514, 9.02, 5.669], [9.442, 9.755, 8.354], [0.468, 1.716, 9.525], [4.476, 9.098, 7.572], [2.973, 9.68, 11.768], [7.927, 3.803, 6.606], [0.675, 0.395, 12.338], [8.487, 1.21, 6.803], [0.321, 4.655, 10.361], [0.794, 3.25, 9.775], [0.017, 8.71, 8.978], [9.538, 6.499, 13.35], [3.513, 2.834, 6.012], [3.853, 3.788, 14.124], [5.762, 1.49, 13.983], [0.571, 7.324, 5.568], [4.574, 1.642, 6.386], [4.758, 7.742, 8.406], [0.17, 5.364, 13.355], [4.594, 0.871, 13.05], [5.759, 0.334, 9.976], [7.752, 3.079, 15.393], [0.358, 5.767, 6.007], [1.789, 0.931, 10.082], [0.706, 9.132, 10.367], [5.62, 6.753, 7.469], [9.351, 6.058, 8.532], [1.435, 5.741, 9.887], [9.337, 4.98, 9.737], [4.083, 9.208, 5.992], [3.91, 5.129, 10.342], [0.106, 10.226, 13.713], [9.804, 0.37, 7.226], [9.598, 7.449, 9.282], [4.896, 7.964, 5.267], [0.142, 5.61, 7.627], [4.504, 1.344, 7.99], [9.572, 1.227, 10.181], [0.842, 0.478, 16.722], [0.369, 1.413, 7.93], [4.37, 0.25, 5.568], [4.477, 3.93, 11.269], [9.456, 5.36, 5.271], [1.407, 9.594, 14.396], [3.315, 7.041, 8.573], [1.588, 10.262, 11.171], [4.264, 9.807, 12.754], [8.207, 6.273, 7.418], [3.06, 4.377, 6.326], [7.349, 2.369, 7.015], [4.211, 7.355, 18.102], [9.614, 4.895, 22.468], [6.118, 7.702, 22.524], [8.225, 9.89, 18.361], [0.868, 8.853, 22.093], [9.616, 10.145, 22.469], [7.865, 3.602, 22.097], [5.89, 4.27, 11.915], [0.866, 7.383, 20.702], [0.865, 4.858, 20.51], [2.615, 4.895, 22.464], [0.914, 5.17, 16.797], [10.16, 4.207, 14.437], [2.616, 1.019, 20.994], [9.73, 0.624, 18.974], [7.868, 8.852, 22.097], [6.113, 2.452, 22.524], [6.115, 1.016, 20.999], [0.866, 3.603, 22.092], [7.864, 2.131, 20.711], [6.695, 3.95, 17.85], [2.617, 6.269, 20.994], [7.67, 6.003, 17.773], [4.374, 10.108, 20.511], [6.465, 0.646, 18.629], [2.617, 7.705, 22.519], [4.372, 4.859, 20.512], [4.366, 3.602, 22.094], [4.126, 5.375, 17.086], [4.876, 2.205, 17.546], [2.046, 2.304, 16.826], [7.867, 7.382, 20.708], [7.41, 7.638, 13.984], [6.372, 6.311, 16.049], [7.865, 4.856, 20.514], [0.971, 10.118, 18.486], [2.717, 9.211, 15.739], [2.375, 5.861, 15.623], [4.369, 7.383, 20.706], [9.614, 1.016, 20.997], [3.36, 0.567, 16.34], [2.638, 3.473, 15.193], [-0.291, 8.614, 18.239], [5.832, 6.318, 18.861], [7.865, 10.106, 20.514], [8.893, 2.6, 13.953], [6.116, 4.893, 22.471], [8.862, 5.317, 16.344], [2.771, 9.057, 18.004], [10.0, 1.006, 14.566], [0.864, 10.108, 20.51], [6.856, 2.096, 16.949], [9.619, 7.704, 22.52], [4.337, 0.247, 18.145], [4.37, 8.853, 22.095], [0.864, 2.132, 20.703], [0.654, 6.787, 18.063], [2.738, 3.484, 18.213], [5.218, 9.042, 17.561], [9.434, 6.147, 18.835], [6.118, 6.266, 20.998], [4.367, 2.133, 20.705], [9.615, 6.268, 20.996], [6.117, 10.143, 22.473], [2.618, 10.145, 22.463], [1.585, 5.925, 13.852], [2.614, 2.455, 22.518], [7.037, 1.884, 13.004], [4.602, 4.032, 18.476], [2.551, 0.99, 18.875], [9.616, 2.454, 22.522], [7.723, 8.168, 17.39], [0.032, 2.765, 16.552], [1.458, 7.561, 16.297], [7.738, 5.521, 14.409], [2.52, 6.538, 18.88], [6.293, 8.614, 15.519], [9.998, 1.245, 16.295], [10.178, 4.322, 16.183], [7.0, 3.353, 12.274], [8.772, 10.487, 10.054], [8.281, 3.999, 12.702], [9.424, 9.238, 13.429], [4.913, 5.963, 15.816], [8.467, 0.753, 16.842], [3.955, 7.414, 16.001], [8.82, 7.889, 13.442], [5.144, 2.897, 14.535], [4.249, 5.322, 14.526]]}, "notes_on_the_results": {"known_limit": "Where our DFT code holds a lanthanide's 4f shell in the core, it uses pslibrary's PAW files with an added f projector. That projector was set by agreement with VASP, so a repeat in VASP isn't wholly independent. "}, "run_times": ["melt and quench of 2 cells with the learned potential PET-MAD, 64 runs (161 atoms): 2,638 to 6,477 s each on 4 vCPUs (AMD EPYC, Intel Xeon).", "r²SCAN relaxation in our DFT code, 128 runs (161 atoms): 132 to 972 s each on 16 vCPUs (AMD EPYC, Intel Xeon).", "HSE06 single point in our DFT code, 4 runs (161 atoms): 801 to 875 s each on 16 vCPUs (AMD EPYC, Intel Xeon)."]}